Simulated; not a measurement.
{"formula": "As2Se2S", "space_group": "C2/m", "property": "pair of antisites", "of": {"defect": "S and Se on each other's sites", "charge": 0}, "method": {"name": "r²SCAN+rVV10 supercell, relaxed in a fixed cell", "program": "dft", "known_error": "It wasn't checked against measurement; in our tests larger cells changed it by up to 0.52 eV, and may change it by more where the two atoms aren't neighbours or leave their sites."}, "notes": ["Two nearby atoms of unlike elements, from among S and Se, were exchanged in a supercell of 60 atoms that repeats every 11.0 Å, and all atoms were relaxed in the fixed cell.", "Only the neutral defect was calculated, though in a crystal with a gap a charged one may cost less.", "An element's sites are numbered in the order in which the structure lists them."], "caution": "The crystal's structure or ground state is in some doubt; see the notes after the results.", "values": {"energy_to_exchange_two_nearby_atoms_eV": -0.01}, "structure": {"cell": {"a": 13.73, "b": 3.672, "c": 9.455, "beta": 95.85}, "sites": [["As", "4i", 0.1076, 0, 0.4223], ["As", "4i", 0.2938, 0, 0.8689], ["Se", "4i", 0.2672, 0, 0.3302], ["Se", "4i", 0.4758, 0, 0.7204], ["S", "4i", 0.1431, 0, 0.9568]], "relaxed_in": "r²SCAN+rVV10", "starting_structure": "a calculated one, made by putting other elements into a structure from the Materials Project or the Crystallography Open Database and relaxing it with the learned potential PET-OMat"}, "ground_state": {"method": "r²SCAN+rVV10", "program": "dft", "energy_above_hull_meV_per_atom": 36, "magnetic_order": "none"}, "notes_on_the_results": {"notes": ["The cheapest pair is S–Se1 (3.76 Å), whose exchange takes −0.01 eV. Since that is below zero, the crystal is lower with some atoms exchanged than in this order.", "The mean distance to the atoms that were nearest to each site goes from 2.48 to 2.59 Å with Se on S's site (3 As, which end at 2.48 to 2.64 Å) and from 2.61 to 2.50 Å with S on Se1's site (3 As, which end at 2.26 to 2.62 Å).", "The crystal's gap in r²SCAN+rVV10 is 0.78 eV, and the swap leaves no level deep in it, and no free electrons or holes.", "A learned potential (PET-OMat) gave DFT its first guesses, and found no other low minimum by pushing the atoms around this pair, leaving aside any in which it goes back. Also relaxed: S–Se1 (3.60 Å), at the same energy; S–Se2 (3.55 Å), 0.09 eV higher; S–Se2 (4.05 Å), 0.10 eV higher. The relaxation kept any symmetry that the pair has, which may be all that stops its atoms from going back.", "The remaining notes are on the crystal's structure and ground state.", "Another structure of this formula, one from our own calculations in space group P1, whose strongest bonds, judged by their lengths, form layers, lies 34 meV per atom below the crystal.", "At its size, the gap in r²SCAN+rVV10 is typically 20 to 40% too narrow, by our tests, and can be under half the real one."]}, "run_times": {"this_property": ["The learned potential PET-OMat, relaxations of a supercell with an antisite pair (60 atoms, 4 defect positions): 32 s on 16 vCPUs (AMD EPYC).", "r²SCAN+rVV10 relaxation in a fixed cell, 5 runs (60 atoms, 8 k-points): from 53 s to 2.0 min (both of those: 6 steps) on 16 vCPUs (Intel Xeon), summing to 7.1 min.", "r²SCAN+rVV10 single point, 12 runs (60 atoms): from 37 s (8 k-points, spin-polarised) to 3.6 min (30 k-points) on 16 vCPUs, summing to 21 min.", "r²SCAN+rVV10 single point, 2 runs (10 atoms): 16 s (48 k-points) and 25 s (180 k-points) on 4 vCPUs (Intel Xeon Platinum 8259CL).", "Together these used 7.8 vCPU-hours.", "Its runs, timed or not, include those on the perfect crystal."]}}